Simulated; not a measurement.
{"formula": "Mg2Ag2Zn5Al", "space_group": "P4/mbm", "property": "relaxed structure and formation energy", "method": {"name": "r²SCAN", "program": "dft", "known_error": "On alloys and other crystals with few anions or none in our tests, it missed measured formation enthalpies by 0.05 eV per atom and volumes by 1.5% on average. Its competing phases and elements may have used any of our builds. Put on one zero, their energies agreed within 0.13 meV per atom in nine of ten, but about one magnetic run in fifty ended in another state."}, "notes": ["A learned potential took the relaxation's first steps, and DFT finished it. No distortion of lower symmetry was looked for, except any that an order of spins or orbitals brings, so the crystal may be unstable against one.", "The hull is built from a list of measured and predicted phases of these elements, in the same method. Most of those were relaxed by a learned potential and then loosely by DFT, which in a few left the potential's cell as it was.", "In our tests the cohesive energies of 22 transition metals missed by 0.4 eV per atom on average, and a compound carries its elements' errors in proportion.", "The states at the Fermi level are averaged over about 0.1 eV.", "A label such as Zn1 counts that element's sites, in the structure's order.", "The formation energy is relative to hcp Mg, fcc Ag, hcp Zn and fcc Al.", "Our list of phases has no other structure of this formula, so none was compared."], "structure": {"cell": {"a": 9.002, "c": 4.151}, "sites": [["Mg", "4g", 0.1792, 0.6792, 0], ["Ag", "4g", 0.3824, 0.8824, 0], ["Zn", "2c", 0, 0.5, 0.5], ["Zn", "8j", 0.0652, 0.1965, 0.5], ["Al", "2a", 0, 0, 0]], "relaxed_in": "r²SCAN", "before_relaxation": {"source": "a calculated one from the Alexandria database", "space_group": "P4/mbm", "cell": {"a": 9.122, "c": 4.217}, "sites": [["Mg", "4g", 0.1788, 0.6788, 0], ["Ag", "4g", 0.3821, 0.8821, 0], ["Zn", "2c", 0, 0.5, 0.5], ["Zn", "8j", 0.0668, 0.1966, 0.5], ["Al", "2a", 0, 0, 0]]}}, "values": {"formation_energy_eV_per_atom": -0.011, "energy_above_hull_meV_per_atom": 111, "cohesive_energy_eV_per_atom": 2.02, "band_gap_eV": 0.0, "states_at_fermi_level_per_eV_per_atom": 0.27, "unenhanced_sommerfeld_coefficient_mJ_per_K2_per_mol_of_atoms": 0.63, "density_g_per_cm3": 6.1, "volume_Å3_per_atom": 16.82, "magnetic_order": "none", "dimensions_of_bonding": 3, "is_polar": false, "nearest_neighbours_Å": {"Ag–Zn": 2.56, "Mg–Ag": 2.59, "Zn–Zn": 2.64, "Zn–Al": 2.79}, "neighbours": {"Mg": "3 Ag (1 at 2.59 and 2 at 2.73 Å), 10 Zn (2 at 3.08, 4 at 3.10 and 4 at 3.23 Å) and 2 Al at 3.31 Å", "Ag": "6 Zn (2 at 2.56 and 4 at 2.71 Å), 3 Mg (1 at 2.59 and 2 at 2.73 Å) and 1 Ag at 2.99 Å", "Zn1": "4 Ag at 2.56 Å, 4 Zn at 2.79 Å and 4 Mg at 3.08 Å", "Zn2": "4 Zn (2 at 2.64, 1 at 2.79 and 1 at 3.03 Å), 2 Ag at 2.71 Å, 2 Al at 2.79 Å and 4 Mg (2 at 3.10 and 2 at 3.23 Å)", "Al": "8 Zn at 2.79 Å and 4 Mg at 3.31 Å"}, "shortest_distances_of_other_pairs_Å": {"Ag–Al": 3.6}, "lowest_mixture_of_other_formulas": [{"formula": "MgAgZn4", "space_group": "F-43m", "share_of_atoms": 0.45, "formation_energy_eV_per_atom": -0.109, "structure_is_from": "Alexandria"}, {"formula": "Mg3AgZn8", "space_group": "P3m1", "share_of_atoms": 0.3, "formation_energy_eV_per_atom": -0.137, "structure_is_from": "Alexandria"}, {"formula": "MgAg2Al", "space_group": "Fm-3m", "share_of_atoms": 0.2, "formation_energy_eV_per_atom": -0.158, "structure_is_from": "the Materials Project"}, {"formula": "Al", "share_of_atoms": 0.05}], "energy_above_that_mixture_meV_per_atom": 111}, "notes_on_the_results": {"notes": ["No lower state came from starting with parallel spins."]}, "run_times": {"relaxation_and_ground_state": ["The learned potential PET-MAD, first guess at the structure, which DFT may not use (20 atoms): 12 s on 4 vCPUs (Intel Xeon).", "r²SCAN single point, 4 runs (20 atoms): from 16 s (90 k-points, light settings) to 28 s (90 k-points, spin-polarised, light settings) on 4 vCPUs (Intel Xeon), summing to 95 s.", "r²SCAN single point (20 atoms, 256 k-points): 11 s on 16 vCPUs (Intel Xeon).", "r²SCAN relaxation (20 atoms, 108 k-points, 5 steps): 16 s on 16 vCPUs (Intel Xeon).", "r²SCAN single point with band energies (20 atoms, 126 k-points, bands at 93 k-points): 36 s on 16 vCPUs (Intel Xeon).", "Together these used 24 vCPU-minutes."]}}